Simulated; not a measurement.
{"formula": "Ca2Pd3CuGe4", "space_group": "P-4m2", "property": "orbital make-up of the electronic states", "method": {"name": "r²SCAN, with Löwdin's projections of the states", "program": "our DFT code", "known_error": "In our tests on 61 crystals, our DFT code and VASP agreed within 0.05 eV on a centre and 1 point on a share nine times in ten, but another choice of orbitals often changes a share by 10 to 60% of itself, and typically moves a centre by 0.1 eV, or by 0.3 for an early metal's d and 0.7 for a metal's p."}, "notes": ["Our DFT code projects the states on free atoms' orbitals, made orthogonal by Löwdin's method, and our own script averages over energy, so counts and shares are approximate.", "A shell's centre is the mean energy of the middle 80% of its filled states, over all its element's atoms, and its marks are the means around their 10% and 90% points. Its count includes its share of the bonds, so a formally empty shell has one too.", "Energies are from the Fermi level, and states are counted down to −12 eV, or −17 for Ge 4s and Ge 4p. A shell may have gaps between its marks, so its centre is a mean and needn't be a level. Weight in a distant band can pull a mark far out, and the centre too.", "Densities of states are of both spins, and are converged to about 5%, except beside narrow peaks and in dips. Those at the Fermi level are averaged over about 0.1 eV, so beside a steep edge they take in its tail.", "The rest of the states lies in shells that aren't named, such as most elements' outer s, or in no orbital, as between the atoms. Most metals' empty p shells aren't projected on, so their neighbours' counts and shares take in part of that weight.", "The empty d shell of Ca is projected on for the shares, and not for the counts.", "The d shell of Ca is wide enough to take in part of the neighbours' states, so its weight at the Fermi level can be too high."], "values": {"filled_shells": {"Pd 4d": {"electrons_per_atom": 9.3, "centre_eV": -3.75, "lower_mark_eV": -5.3, "upper_mark_eV": -2.0}, "Cu 3d": {"electrons_per_atom": 9.7, "centre_eV": -3.28, "lower_mark_eV": -4.3, "upper_mark_eV": -2.4}, "Ge 4s": {"electrons_per_atom": 1.5, "centre_eV": -8.76, "lower_mark_eV": -10.7, "upper_mark_eV": -2.4}, "Ge 4p": {"electrons_per_atom": 3.1, "centre_eV": -3.17, "lower_mark_eV": -5.9, "upper_mark_eV": -0.5}}, "states_at_the_fermi_level_per_eV_per_atom": 0.44, "mean_states_per_eV_per_atom_in_ranges_from_the_fermi_level": {"−1.5 to 0 eV": 0.49, "−0.3 to 0 eV": 0.45, "0 to 0.3 eV": 0.45, "0 to 1.5 eV": 0.35}, "shares_at_the_fermi_level_percent": {"Ge 4p": 48, "Pd 4d": 18, "Ca 3d": 17, "Ge 4s": 5, "Cu 3d": 4, "the rest": 8}, "states_at_the_fermi_level_per_eV_per_atom_of_its_element": {"Ca 3d": 0.37, "Pd 4d": 0.27, "Cu 3d": 0.16, "Ge 4s": 0.06, "Ge 4p": 0.53}}, "structure": {"cell": {"a": 4.25, "c": 10.242}, "sites": [["Ca", "2g", 0, 0.5, 0.2471], ["Pd", "1a", 0, 0, 0], ["Pd", "2g", 0, 0.5, 0.6329], ["Cu", "1b", 0.5, 0.5, 0], ["Ge", "1c", 0.5, 0.5, 0.5], ["Ge", "1d", 0, 0, 0.5], ["Ge", "2g", 0, 0.5, 0.8745]], "relaxed_in": "r²SCAN", "starting_structure": "a calculated one from the Alexandria database"}, "ground_state": {"method": "r²SCAN", "program": "our DFT code", "energy_above_hull_meV_per_atom": 49, "magnetic_order": "none"}, "notes_on_the_results": {"notes": ["Within 1.5 eV of the Fermi level the density of states, per eV and atom and averaged over about 0.1 eV, is highest (0.52) at −1.05 eV. Within 1.5 eV of the Fermi level it is lowest (0.27) at +1.35 eV."]}, "run_times": {"this_property": ["Our DFT code, r²SCAN single point with density of states, 2 runs (10 atoms, 256 k-points, 1,792-point k-mesh for the density of states): 28 to 37 s each on 16 vCPUs (AMD EPYC).", "Of these, the runs added for the analysis of the shells (methods run: r²SCAN) used 7.5 vCPU-minutes.", "Of these, the runs added for the analysis of the Fermi level (methods run: r²SCAN) used 9.9 vCPU-minutes.", "A calculation may also rest on runs that weren't added for it."]}}